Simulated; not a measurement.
{"formula": "NaYbSiO4", "space_group": "Pnma", "property": "lattice thermal conductivity", "of": {"temperature_K": 300}, "method": {"name": "the phonons' Boltzmann equation with three-phonon, four-phonon and isotope scattering but none by spins, and wave-like tunnelling between branches, on forces from r²SCAN", "program": "The DFT code, phono3py 4.13 and FourPhonon 1.3, with our own scripts for the force constants", "known_error": "In our test of r²SCAN near 300 K on 44 crystals that are bonded in three dimensions, it lay typically 13% above single crystals' measured values and 50% above polycrystals', and one in ten was off by a factor of 2. None of those was a metal or a magnet, or held hydrogen."}, "notes": ["The crystal is taken as perfectly ordered, and any mixing of its elements on one kind of site, as in a solid solution, would usually lower the conductivity, and greatly if their masses differ widely.", "The conductivity is a mean over directions, for the perfect lattice as it is at 0 K, whether or not that survives to this temperature.", "The force constants were fitted to the forces in 50 randomly displaced supercells, with Born charges found by perturbation theory with PBEsol+U, on the crystal as relaxed in that, with a U of 5.4 eV on Yb.", "The forces are those of the ferromagnetic state that was calculated, at 0 K. Heat that the spins carry is left out, and so is their scattering of phonons. That scattering would lower the lattice's part, above all where the spins are disordered. In our test at 300 K, MnF₂, MnO and MnTe, and NiO and Fe₂O₃ with a U, came out at 0.7 to 1.4 times their measured conductivities, but Cr₂O₃ at 3.4 times.", "The strongest bonds set the cubic forces' share, which says little of a loosely held atom.", "The carriers' medians are weighted by the heat that each mode carries, and that of the free path needn't be the product of the other two. These medians follow whichever modes still carry the heat, so more scattering can raise them.", "Branches are counted from the lowest at each wavevector.", "The phonons' mesh has 189 wavevectors, and a listed mode's share of the heat is that of all its equivalent wavevectors together. The modes nearest Γ also stand for the longer waves that the mesh misses, so their shares, and those of the lowest frequencies, depend on the mesh.", "Tunnelling between branches is in the conductivity, and is left out of the shares of the heat and of the medians.", "An element's sites are numbered in the order in which the structure lists them.", "The heat capacity and the diffusivity too are the vibrations' alone.", "Wavevectors q are in the reciprocal axes of the conventional cell.", "The values leave out spin–orbit coupling.", "The remaining notes are on the crystal's structure and ground state.", "r²SCAN binds trivalent Yb too weakly, by about 0.6 eV for each Yb atom beyond its usual error, and divalent YbCl₂ by 0.4, in our tests against measurement. It also puts Yb's filled 4f levels too high, which narrows the gap of a compound of divalent Yb or closes it.", "Beside the open 4f shell of trivalent Ce, Eu or Yb, the gap in r²SCAN usually opens at the 4f levels, and was 4 to 8 times too narrow in our tests on five oxides.", "With spin–orbit coupling a gap in r²SCAN is usually too narrow, so it needn't be nearer the real one than the gap without.", "r²SCAN can choose the wrong magnetic order, or give one to a crystal that really has none."], "caution": "Some of these results are doubtful; see the notes after them.", "structure": {"cell": {"a": 11.03, "b": 6.342, "c": 5.085}, "sites": [["Na", "4a", 0, 0, 0], ["Yb", "4c", 0.2206, 0.25, 0.4992], ["Si", "4c", 0.4006, 0.25, 0.9401], ["O", "4c", 0.0395, 0.25, 0.6655], ["O", "4c", 0.3877, 0.25, 0.2554], ["O", "8d", 0.1714, 0.5501, 0.2984]], "relaxed_in": "r²SCAN", "starting_structure": "a calculated one from the Materials Project"}, "values": {"conductivity_W_per_m_K": 5.4, "conductivity_by_axis_W_per_m_K": {"a": 4.5, "b": 6.4, "c": 5.1}, "isotopically_pure_conductivity_W_per_m_K": 5.4, "conductivity_in_100_nm_grains_W_per_m_K": 3.5, "conductivity_by_axis_within_one_100_nm_grain_W_per_m_K": {"a": 2.9, "b": 4.3, "c": 3.3}, "frequency_below_which_heat_is_carried_in_100_nm_grains_cm-1": {"50%": 73, "90%": 193}, "percent_of_heat_by_the_lowest_three_branches_in_100_nm_grains": 56, "lattice_thermal_diffusivity_mm2_per_s": 2.3, "isochoric_heat_capacity_MJ_per_m3_K": 2.37, "heat_carriers": {"median_free_path_nm": 44, "median_speed_km_per_s": 2.8, "median_lifetime_ps": 15, "percent_of_heat_capacity_that_carries_half_the_heat": 0.85}, "frequency_below_which_heat_is_carried_cm-1": {"50%": 58, "90%": 143}, "percent_of_heat_by_frequency_cm-1": {"0 to 25": 6, "25 to 50": 36, "50 to 75": 24, "75 to 100": 15, "100 to 125": 6, "125 to 150": 3, "150 to 175": 2, "175 to 200": 1, "200 to 225": 1, "over 225": 5}, "percent_of_heat_by_branch": {"1": 30, "2": 25, "3": 14, "4": 5, "5": 6, "6": 1, "7 to 84": 19}, "modes_that_carry_the_most_heat": [{"branch": 1, "at": "q = (0, 1/7, 1/9)", "equivalent_wavevectors": 4, "frequency_cm-1": 32, "speed_km_per_s": 3.0, "lifetime_ps": 76, "percent_of_heat": 4.6}, {"branch": 3, "at": "q = (0, 1/7, 0)", "equivalent_wavevectors": 2, "frequency_cm-1": 41, "speed_km_per_s": 5.3, "lifetime_ps": 37, "percent_of_heat": 4.0}, {"branch": 2, "at": "q = (1/3, 0, 1/9)", "equivalent_wavevectors": 4, "frequency_cm-1": 39, "speed_km_per_s": 3.0, "lifetime_ps": 46, "percent_of_heat": 3.5}, {"branch": 2, "at": "q = (0, 1/7, 0)", "equivalent_wavevectors": 2, "frequency_cm-1": 24, "speed_km_per_s": 3.2, "lifetime_ps": 90, "percent_of_heat": 3.5}, {"branch": 3, "at": "q = (0, 0, 1/9)", "equivalent_wavevectors": 2, "frequency_cm-1": 42, "speed_km_per_s": 5.5, "lifetime_ps": 31, "percent_of_heat": 3.4}, {"branch": 1, "at": "q = (1/3, 1/7, 0)", "equivalent_wavevectors": 4, "frequency_cm-1": 38, "speed_km_per_s": 3.0, "lifetime_ps": 43, "percent_of_heat": 3.2}, {"branch": 1, "at": "q = (1/3, 1/7, 1/9)", "equivalent_wavevectors": 8, "frequency_cm-1": 44, "speed_km_per_s": 2.9, "lifetime_ps": 23, "percent_of_heat": 2.8}, {"branch": 1, "at": "q = (1/3, 0, 0)", "equivalent_wavevectors": 2, "frequency_cm-1": 32, "speed_km_per_s": 3.0, "lifetime_ps": 49, "percent_of_heat": 2.6}], "heat_capacity_weighted_anharmonic_linewidth_percent_of_frequency": 1.6, "cubic_forces_at_classical_thermal_displacements_percent_of_harmonic": 15, "four_phonon_percent_of_heat_carrying_phonons_scattering": 5, "tunnelling_percent_of_conductivity": 5}, "ground_state": {"method": "r²SCAN", "program": "dft", "energy_above_hull_meV_per_atom": 0, "magnetic_order": "ferromagnetic", "kind_of_order_is_decided_in_this_method": false}, "notes_on_the_results": {"notes": ["The conductivity would be 5% higher without four-phonon scattering, and unchanged in the relaxation-time approximation.", "Our own correction for the longest sound waves, which phono3py's mesh samples poorly, gives 16% of the conductivity.", "The grains' walls are taken to scatter every phonon. The conductivity in grains includes 0.25 W/(m K) of tunnelling, which was calculated again with the walls' scattering added to the modes' widths. The values by axis within one grain include tunnelling.", "Tunnelling isn't calculated again for the mean values without four-phonon scattering and with one isotope of each element, but is held at 0.25 W/(m K).", "By the fitted force constants, the lowest optical mode at Γ is 71 cm⁻¹, moving the atoms mostly along b, with 86% of its kinetic energy on Yb; and the lowest mode of the waves that double the cell, at q = (1/2, 0, 0), is 47 cm⁻¹, moving the atoms mostly along b, with 68% of its kinetic energy on Yb and 18% on O (10% on O3). A mode can be low because its atoms are heavy, so these shares needn't show which atom is held most loosely.", "The fitted force constants give no imaginary phonon.", "Its stability wasn't tested further by a spectrum from frozen waves.", "The remaining notes are on the crystal's structure and ground state.", "Learned potentials relaxed some other structures of this formula and put them higher, and DFT didn't calculate them, so one may still be lower.", "The magnetic order is undecided, since the lowest states are too close to rank with confidence.", "The gap depends on the order: in r²SCAN and on the same k-points, another state, with opposed spins and no net moment, has a gap that is 0.15 eV wider."]}, "run_times": {"this_property": ["Drawing of randomly displaced supercells: 3 s on 4 vCPUs (AMD EPYC).", "r²SCAN single point, 54 runs (spin-polarised): from 51 s (84 atoms, 2×2×2 k-mesh) to 5.0 min (140 atoms, 6 k-points) on 16 vCPUs (AMD EPYC), summing to 2.4 h.", "PBEsol+U single point, 2 runs (28 atoms, 24 k-points, spin-polarised): 58 to 89 s each on 4 vCPUs (AMD EPYC).", "PBEsol+U single point (28 atoms, 120 k-points, spin-polarised): 38 s on 16 vCPUs (AMD EPYC).", "PBEsol+U search for the lowest filling of the orbitals (28 atoms, 8 k-points, spin-polarised, light settings): 15 min on 4 vCPUs (AMD EPYC).", "PBEsol+U relaxation (28 atoms, 24 k-points, spin-polarised, 6 steps): 99 s on 16 vCPUs (AMD EPYC).", "PBEsol+U single point with band energies, 3 runs (28 atoms, 120 k-points, spin-polarised): from 30 s (bands at 21 k-points) to 44 s (bands at 67 k-points) on 16 vCPUs (AMD EPYC), summing to 1.8 min.", "PBEsol+U DFPT permittivity and Born charges with their ground state (28 atoms, 48 k-points, spin-polarised): 9.9 min on 16 vCPUs (AMD EPYC).", "phono3py and FourPhonon, phonon Boltzmann transport with three-phonon scattering and randomly sampled four-phonon processes, after a fit of force constants to given forces (28 atoms, 189 three-phonon q-points): 4.8 min on 16 vCPUs (AMD EPYC).", "Together these used 45 vCPU-hours."]}}